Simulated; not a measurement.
{"material": "amorphous In₂O₃", "defect": "Ni in place of In", "method": "These results are calculated by density functional theory, in the hybrid HSE06 unless a key names another functional. The film is modelled by 6 periodic cells, with no surface, which were chosen from 8 for a low energy and a wide gap. First the learned potential PET-MAD-S 1.6 quenched them from the melt at about 60 K/ps, with springs to keep hot anions from pairing. r²SCAN then aged each by keeping whichever of over 100 local disturbances lowered it, and r²SCAN+rVV10 relaxed it to zero stress. Plain r²SCAN then relaxed its atoms once more. Each site is a random In atom of a cell. The film only relaxes about the defect, and isn't melted or annealed with it, so an impurity that was there during growth may be bonded otherwise. Our plane-wave PAW DFT code relaxed each charge at fixed volume and spin, first in r²SCAN (500 eV) from distorted starts and from the neighbouring charges' structures, and then in HSE06 (450 eV) from the best of those, and at some sites also from the bond that two holes make in the cell with nothing added, at the k-point (¼, ¼, ¼), with Γ too for the band edges. Spin–orbit coupling and zero-point motion are left out. Charged cells have Kumagai and Oba's correction, and vertical levels that of Gake et al., both in our own code, with the film's dielectric constants from perturbation theory in r²SCAN, at Γ in one to three of its cells. A carrier that is trapped away from the defect gets a point charge of its own, even in a neutral cell. Where such a neutral has one pair and no spin, the defect's point charge is shifted by the dipole of the ions' moves. With a distant carrier the correction is rough, and can be off by more than the error stated below.", "known_error": "In our tests, mostly on vacancies, H and main-group guests in oxides and nitrides, a site's thermodynamic level in HSE06 moved by 0.05 eV in VASP at the same structures (root mean square), by 0.2 in a cell four times as large, and by 0.2 with 60% more starts, which moved a mean of six sites by 0.1. Most hardly moved, and a few by 1 eV or more. Those starts moved HSE06's vertical levels by 0.4 eV, and formation energies in both HSE06 and r²SCAN by 0.2, apart from two sites in Si₃N₄. Where we compared them, HSE06's gaps of such cells lay from about 1.5 eV under measured ones (SiO₂ and AlN) to about 1 over (Nb₂O₅), so whether a level near an edge is in a real film's gap isn't settled.", "check_against_measurements": "In HSE06, eleven vertical levels in amorphous oxides were 0.9 eV from measured absorption, photoemission and detrapping energies (root mean square), which misses our bar of 0.6, though an absorption also has the attraction that these leave out. The error in a change was 1.2 eV, against 2.1 for predicting none. HSE06's thermodynamic levels in two silicate glasses failed against redox potentials in melts: under 80% of pairs were in order, and changes were worse than predicting none. A melt compensates each charge and these cells don't, and the errors follow the defect's charge, by about 1 eV for each unit.", "definitions": "A level is the Fermi level at which two relaxed charges are equal in energy, whatever barrier lies between them. A vertical level keeps the atoms of its first charge, and has no attraction between electron and hole. Each method's edges are its own highest filled and lowest empty levels of the same cell with nothing added. They can be tail states, and they and the film's own traps can lie on the miscoordinated atoms that a fast quench leaves. U is the level at which a charge gains an electron less that at which it loses one. It is given only at sites where every carrier is on or beside the defect, and the spin on the Ni changes in both steps with no bond between anions made or broken, so its mean needn't be the difference of the mean levels. A carrier counts as spread if under about half of it lies in a sphere of 15 atoms' volume. So small a cell can't hold a shallow, hydrogen-like state. A state with no unpaired electron is spin-restricted. Some vertical levels' final states were also tried with two unpaired electrons, of parallel or opposed spins, and the lowest that is on or beside the defect counts. Each method has its own state of each charge, which is the lowest that it found before any correction, except that one with a spread carrier has to be 0.7 eV lower to count, and one with a carrier trapped elsewhere 0.5 eV. Charges that weren't tried can be lower, as the film itself can trap further carriers. A bond is any contact within 0.45 Å of the covalent radii's sum that no third atom bridges at over 80°. But two cations, or two anions, that have two N or O neighbours in common count as bonded only if they share a filled orbital near the gap. Formation energies have the Fermi level at the method's own valence edge, and exchange atoms with fcc Ni and tetragonal In. They leave out what the glass itself gained, where undoing the defect shows a gain. If the Ni held all the change, its formal valence would be the charge plus 3. An atom's spin or share is that in its Voronoi cell. Where a state lists contacts between the film's cations, two that have an N or O neighbour in common appear only if they share a filled orbital near the gap. A real bond can be missing from that list.", "charges_tried": ["+1", "0", "−1", "−2"], "site": "3 of 6", "place_angstrom": [2.17, 9.01, 7.15], "bonds_of_the_In_that_was_there_in_r2scan": "O at 2.03, O at 2.05, O at 2.10, O at 2.16, O at 2.35, O at 2.36 Å", "the_host_cells_atoms_by_number_of_bonds_in_r2scan": {"In": {"5": 12, "6": 27, "7": 3}, "O": {"3": 9, "4": 54}}, "structure_before_relaxing_made_from_the_r2scan_host": {"lattice_angstrom": [[11.157, -0.24, 0.018], [-0.244, 11.034, -0.193], [0.017, -0.194, 11.084]], "positions_angstrom": {"In1": [0.47, 8.95, 3.51], "In2": [3.55, 8.64, 10.26], "In3": [1.09, 5.48, 7.4], "In4": [9.21, 4.5, 9.95], "In5": [7.95, 6.46, 6.85], "In6": [1.01, 10.67, 9.83], "In7": [0.74, 6.39, 1.38], "In8": [0.86, 4.03, 4.41], "In9": [8.56, 1.21, 9.35], "In10": [11.67, 1.39, 7.48], "In11": [6.11, 6.5, 10.21], "In12": [6.25, 3.25, 8.93], "In13": [3.61, 3.58, 2.26], "In14": [5.99, 6.28, 3.59], "In15": [4.14, 3.35, 5.49], "In16": [9.55, 10.64, 0.84], "In17": [5.46, 0.88, 3.47], "In18": [9.49, 3.65, 6.98], "In19": [9.84, 6.18, 4.03], "In20": [6.58, 3.97, 1.04], "In21": [2.51, 0.36, 5.22], "In22": [7.52, 0.49, 6.23], "In23": [6.46, 9.7, 0.56], "In24": [8.75, 7.3, 1.02], "In25": [5.17, 8.95, 5.55], "In26": [7.95, 8.87, 3.91], "In27": [1.12, 2.9, 10.88], "In28": [4.37, 0.89, 0.36], "In29": [7.74, 9.24, 8.67], "In30": [1.61, 0.7, 2.09], "In31": [5.0, 0.0, 8.32], "In32": [10.63, 7.41, 9.22], "In33": [3.22, 5.49, 10.63], "In34": [4.6, 6.03, 7.37], "In35": [2.7, 6.57, 4.72], "In36": [7.37, 3.56, 4.64], "In37": [3.51, 8.71, 2.14], "In38": [9.76, 3.06, 2.04], "In39": [10.11, 0.87, 4.12], "In40": [3.2, 2.87, 8.47], "In41": [10.21, 9.56, 6.38], "O42": [4.48, 7.74, 3.77], "O43": [10.48, 7.41, 2.28], "O44": [2.34, 7.29, 11.41], "O45": [11.59, 2.15, 3.17], "O46": [0.45, 10.48, 7.79], "O47": [2.77, 2.06, 6.6], "O48": [2.87, 4.49, 3.97], "O49": [7.67, 5.64, 0.16], "O50": [9.03, -0.25, 7.83], "O51": [0.63, 6.06, 5.23], "O52": [3.76, 10.48, 6.22], "O53": [8.0, 10.67, 10.46], "O54": [8.98, 1.17, 2.35], "O55": [1.64, 1.67, 9.26], "O56": [5.71, 4.85, 5.12], "O57": [0.26, 1.12, 0.41], "O58": [8.79, 10.46, 4.99], "O59": [6.82, 1.4, 8.03], "O60": [1.27, 7.44, 8.21], "O61": [9.19, 7.98, 7.71], "O62": [7.86, 4.43, 8.14], "O63": [9.8, 8.12, 4.79], "O64": [3.57, 1.82, 3.9], "O65": [5.04, 8.04, 0.63], "O66": [2.92, 9.96, 8.8], "O67": [5.2, 10.19, 10.09], "O68": [8.83, 2.22, 5.49], "O69": [5.4, 2.26, 1.7], "O70": [1.91, 7.46, 2.98], "O71": [3.68, 7.68, 6.34], "O72": [5.12, 5.07, 2.12], "O73": [2.73, 2.16, 1.0], "O74": [2.94, 5.16, 6.44], "O75": [2.05, 4.72, 1.01], "O76": [7.92, 3.87, 2.69], "O77": [4.59, 1.72, 9.54], "O78": [6.85, 7.59, 5.31], "O79": [4.83, 3.87, 7.57], "O80": [2.47, 10.46, 0.33], "O81": [7.9, 6.83, 2.96], "O82": [4.1, 6.83, 9.28], "O83": [-0.35, 10.62, 2.59], "O84": [10.3, 5.34, 8.24], "O85": [6.23, 9.78, 7.26], "O86": [6.24, 10.34, 4.36], "O87": [10.07, 2.36, 8.57], "O88": [10.81, 4.73, 2.88], "O89": [7.68, 2.82, 10.48], "O90": [2.0, 4.4, 9.26], "O91": [10.4, 3.61, 0.18], "O92": [8.73, 5.08, 5.48], "O93": [10.6, 9.11, 10.46], "O94": [0.36, 3.59, 6.43], "O95": [6.38, 6.82, 8.09], "O96": [7.57, 8.02, 10.38], "O97": [6.04, 2.02, 5.14], "O98": [8.12, 9.28, 1.8], "O99": [5.14, -0.52, 1.96], "O100": [1.11, 9.32, 5.44], "O101": [5.18, 4.52, 10.42], "O102": [0.42, 0.77, 5.58], "O103": [10.32, 6.18, 10.9], "O104": [2.32, 10.29, 3.16], "Ni105": [2.17, 9.01, 7.15]}}, "gap_in_hse06_ev": 2.2, "gap_in_r2scan_ev": 1.2, "levels": [{"charges": "+1/0", "above_valence_edge_in_hse06_ev": 1.51, "below_conduction_edge_in_hse06_ev": 0.68, "above_valence_edge_in_r2scan_ev": 1.08}, {"charges": "0/−1", "above_valence_edge_in_hse06_ev": 1.93, "below_conduction_edge_in_hse06_ev": 0.27, "above_valence_edge_in_r2scan_ev": 1.75}, {"charges": "−1/−2", "above_valence_edge_in_hse06_ev": null, "below_conduction_edge_in_hse06_ev": null, "notes_on_hse06": ["Here there is no value, as a carrier is spread over the cell at charge −2."]}], "vertical_levels": [{"from_charge": "0", "to_charge": "+1", "above_valence_edge_in_hse06_ev": 0.05, "below_conduction_edge_in_hse06_ev": 2.15}, {"from_charge": "−1", "to_charge": "0", "above_valence_edge_in_hse06_ev": 0.69, "below_conduction_edge_in_hse06_ev": 1.51}], "u_by_charge_in_hse06_ev": {"0": 0.41}, "states_in_hse06": [{"charge": "+1", "unpaired_electrons": 0, "carriers": "on or beside the defect", "lowest_of_the_charges_tried_at_fermi_levels": "below 1.51 eV", "formation_energy_in_r2scan_ev": 0.85, "correction_included_in_hse06_ev": 0.05, "bonds_of_the_added_Ni": "O at 1.84, O at 1.84, O at 1.85, O at 1.87, O at 1.89, O at 1.93 Å", "other_minima": [{"uncorrected_energy_over_this_in_hse06_ev": 0.6, "unpaired_electrons": 2}], "unpaired_electrons_tried_in_either_method": [0, 2, 4], "starts": {"HSE06": 2, "r²SCAN": 12}, "largest_force_ev_per_angstrom": 0.015, "relaxed_positions_of_atoms_that_moved_over_0.15_angstrom": {"In2": [3.43, 8.49, 10.4], "In3": [1.1, 5.42, 7.22], "In5": [7.87, 6.58, 6.86], "In6": [0.99, 10.52, 9.68], "In10": [11.37, 1.33, 7.5], "In15": [4.19, 3.53, 5.42], "In16": [9.44, 10.78, 1.07], "In17": [5.52, 0.99, 3.38], "In21": [2.58, 0.53, 5.22], "In22": [7.35, 0.63, 6.14], "In27": [1.09, 2.78, 10.77], "In29": [8.74, 9.19, 9.2], "In31": [4.88, -0.28, 8.4], "In32": [11.29, 7.07, 9.48], "In33": [3.21, 5.3, 10.58], "In34": [4.47, 6.1, 7.49], "In35": [2.58, 6.82, 4.78], "In37": [3.65, 8.9, 2.38], "In39": [10.13, 0.87, 4.29], "In40": [3.21, 2.7, 8.36], "In41": [10.25, 9.41, 6.44], "O42": [4.45, 7.75, 3.94], "O44": [1.84, 7.05, 10.84], "O46": [0.8, 9.96, 7.58], "O47": [2.86, 2.21, 6.41], "O50": [9.78, -0.18, 8.22], "O52": [3.38, 10.35, 6.36], "O54": [8.95, 1.23, 2.56], "O55": [1.55, 1.47, 9.1], "O57": [0.2, 0.94, 0.34], "O58": [8.73, 10.51, 5.21], "O59": [7.15, 1.61, 7.97], "O60": [1.47, 7.45, 7.87], "O62": [7.96, 4.6, 8.23], "O63": [9.91, 8.23, 4.74], "O65": [4.84, 8.05, 0.81], "O66": [2.9, 9.55, 8.7], "O67": [5.08, 10.1, 10.16], "O70": [2.0, 7.56, 2.77], "O71": [3.72, 7.87, 6.59], "O74": [2.98, 5.31, 6.33], "O77": [4.57, 1.54, 9.4], "O82": [4.17, 6.74, 9.47], "O84": [10.56, 5.33, 8.38], "O85": [6.19, 10.09, 7.1], "O87": [10.05, 2.53, 8.64], "O90": [2.05, 4.17, 9.24], "O91": [10.41, 3.45, 0.21], "O93": [10.59, 8.91, 10.21], "O100": [1.55, 8.62, 5.4], "O102": [0.47, 0.53, 5.69], "O103": [10.27, 6.07, 11.02]}}, {"charge": "0", "unpaired_electrons": 1, "carriers": "on or beside the defect", "lowest_of_the_charges_tried_at_fermi_levels": "above 1.51 eV and below 1.93 eV", "formation_energy_in_r2scan_ev": 1.94, "bonds_of_the_added_Ni": "O at 1.82, O at 1.85, O at 1.86, O at 1.93, O at 2.03 Å", "atoms_with_most_spin": [{"atom": "Ni105", "spin": 0.92}, {"atom": "O60", "spin": 0.12, "from_the_added_atom_angstrom": 2.0, "bonds": "Ni at 2.03, In at 2.06, In at 2.11 Å"}], "other_minima": [{"uncorrected_energy_over_this_in_hse06_ev": 0.21, "unpaired_electrons": 3}], "unpaired_electrons_tried_in_either_method": [1, 3], "starts": {"HSE06": 2, "r²SCAN": 17}, "largest_force_ev_per_angstrom": 0.014, "relaxed_positions_of_atoms_that_moved_over_0.15_angstrom": {"In5": [7.8, 6.47, 6.83], "In10": [11.2, 1.3, 7.5], "In15": [4.23, 3.59, 5.49], "In22": [7.43, 0.58, 6.12], "In29": [7.95, 9.33, 8.72], "In34": [4.45, 6.19, 7.47], "In35": [2.45, 6.94, 4.98], "In37": [3.5, 8.57, 2.17], "In40": [3.09, 2.69, 8.29], "In41": [10.28, 9.39, 6.38], "O45": [11.58, 2.1, 3.31], "O46": [0.58, 9.74, 7.85], "O47": [2.87, 2.22, 6.32], "O48": [2.92, 4.33, 3.98], "O50": [9.52, -0.12, 8.0], "O51": [0.51, 5.93, 5.29], "O52": [3.99, 10.71, 6.14], "O55": [1.44, 1.49, 9.03], "O56": [5.84, 4.96, 5.16], "O60": [1.42, 7.27, 8.28], "O64": [3.36, 1.54, 3.53], "O66": [2.92, 9.74, 8.67], "O71": [3.64, 7.96, 6.58], "O73": [2.73, 2.18, 0.84], "O74": [2.92, 5.37, 6.36], "O77": [4.51, 1.65, 9.4], "O79": [4.69, 3.98, 7.62], "O85": [6.46, 9.89, 7.28], "O87": [9.9, 2.55, 8.63], "O90": [2.01, 4.23, 9.24], "O97": [5.91, 2.16, 4.95], "O100": [1.31, 8.73, 5.57], "O102": [0.51, 0.45, 5.73], "O104": [2.3, 10.09, 3.23], "Ni105": [2.08, 8.89, 7.26]}}, {"charge": "−1", "unpaired_electrons": 2, "carriers": "on or beside the defect", "lowest_of_the_charges_tried_at_fermi_levels": "above 1.93 eV", "formation_energy_in_r2scan_ev": 3.69, "correction_included_in_hse06_ev": 0.16, "bonds_of_the_added_Ni": "O at 1.93, O at 1.97, O at 2.08, O at 2.13, O at 2.17 Å", "atoms_with_most_spin": [{"atom": "Ni105", "spin": 1.74}], "other_minima": [{"uncorrected_energy_over_this_in_hse06_ev": 0.71, "unpaired_electrons": 0}], "unpaired_electrons_tried_in_either_method": [0, 2], "starts": {"HSE06": 2, "r²SCAN": 16}, "largest_force_ev_per_angstrom": 0.03, "relaxed_positions_of_atoms_that_moved_over_0.15_angstrom": {"In5": [7.81, 6.43, 6.8], "In10": [11.34, 1.17, 7.5], "In15": [4.19, 3.67, 5.5], "In22": [7.63, 0.43, 6.31], "In34": [4.51, 6.21, 7.39], "In35": [2.31, 6.97, 5.05], "In40": [3.08, 2.8, 8.31], "In41": [10.32, 9.29, 6.35], "O42": [4.61, 7.96, 3.74], "O47": [2.91, 2.24, 6.35], "O51": [0.45, 5.92, 5.31], "O55": [1.52, 1.63, 9.11], "O56": [5.84, 5.08, 5.27], "O64": [3.34, 1.56, 3.49], "O71": [3.7, 7.87, 6.42], "O73": [2.74, 2.21, 0.85], "O74": [2.86, 5.36, 6.4], "O79": [4.71, 4.04, 7.63], "O86": [6.29, 10.55, 4.43], "O94": [0.31, 3.44, 6.48], "O97": [5.75, 2.35, 4.85], "O100": [1.16, 8.8, 5.5], "O102": [0.52, 0.57, 5.58], "O104": [2.3, 10.11, 3.21]}}, {"charge": "−2", "unpaired_electrons": 1, "carriers": "some spread over the cell", "bonds_of_the_added_Ni": "O at 1.93, O at 1.97, O at 2.08, O at 2.13, O at 2.18 Å", "atoms_with_most_spin": [{"atom": "Ni105", "spin": 1.73}], "other_minima": [{"uncorrected_energy_over_this_in_hse06_ev": 0.01, "unpaired_electrons": 3}], "unpaired_electrons_tried_in_either_method": [1, 3], "starts": {"HSE06": 5, "r²SCAN": 15}, "largest_force_ev_per_angstrom": 0.024, "relaxed_positions_of_atoms_that_moved_over_0.15_angstrom": {"In5": [7.81, 6.42, 6.8], "In10": [11.39, 1.2, 7.49], "In15": [4.19, 3.68, 5.51], "In22": [7.62, 0.43, 6.31], "In34": [4.52, 6.22, 7.39], "In35": [2.32, 6.98, 5.05], "In40": [3.1, 2.82, 8.32], "In41": [10.3, 9.3, 6.37], "O42": [4.58, 7.95, 3.75], "O47": [2.9, 2.24, 6.37], "O51": [0.45, 5.92, 5.31], "O55": [1.54, 1.63, 9.12], "O56": [5.84, 5.09, 5.29], "O64": [3.35, 1.57, 3.49], "O71": [3.69, 7.88, 6.43], "O73": [2.74, 2.2, 0.85], "O74": [2.86, 5.37, 6.41], "O79": [4.72, 4.04, 7.64], "O86": [6.28, 10.55, 4.43], "O97": [5.75, 2.35, 4.86], "O100": [1.15, 8.8, 5.51], "O102": [0.52, 0.58, 5.58], "O104": [2.29, 10.12, 3.22]}}]}